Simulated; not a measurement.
{"series": "Ni adatoms on graphene, under strain", "what_changes": "the biaxial strain", "about": "These values are gathered from the members' own records, and the series may have further members that aren't given here. A pair of members is compared in the methods that have both. The methods disagree on it if two put it in opposite orders, each by more than any stated margin, and it's otherwise too close to tell if one is within that margin. Signs are counted likewise. A percentage is null where the mean size is within the margin. Agreement between methods doesn't show that they're right.", "quantities": [{"quantity": "barrier for hopping, in the easiest direction, in eV", "methods_and_checks": ["Plane-wave PAW in the DFT code. Sites and paths were searched on a learned potential that was corrected to each member's first method, and were converged in every semilocal one, while any hybrid's values are single points. A barrier for hopping is the highest saddle on the lowest route that was found from the adatom's lowest site to a copy of it, less that site's energy. On flat faces, mostly of metals, r²SCAN+rVV10's barriers have a median error of 26% against 87 measurements, which misses our mark of 20%. Only 9 of them weren't on metals."], "members": [{"member": "no strain", "note": "Its own record lists a doubt.", "r²SCAN+rVV10": 0.256, "rev-vdW-DF2": 0.192, "PBEsol": 0.369}, {"member": "1.5% of biaxial tension", "note": "Its own record lists a doubt.", "r²SCAN+rVV10": 0.297, "rev-vdW-DF2": 0.231, "PBEsol": 0.415}, {"member": "3% of biaxial tension", "note": "Its own record lists a doubt.", "r²SCAN+rVV10": 0.334, "rev-vdW-DF2": 0.266, "PBEsol": 0.457}], "agreement": {"margin": 0.02, "all methods": {"on_each_member's_sign": {"agree": 3, "disagree": 0}, "on_each_pair's_order": {"agree": 3, "disagree": 0}}, "rev-vdW-DF2 against r²SCAN+rVV10": {"on_each_member's_sign": {"agree": 3, "disagree": 0}, "on_each_pair's_order": {"agree": 3, "disagree": 0}, "mean_difference": -0.066, "mean_absolute_difference_as_percent_of_the_mean_size": 22.3, "mean_absolute_difference_in_changes_between_members_as_percent_of_their_mean_size": 5.1}, "PBEsol against r²SCAN+rVV10": {"on_each_member's_sign": {"agree": 3, "disagree": 0}, "on_each_pair's_order": {"agree": 3, "disagree": 0}, "mean_difference": 0.118, "mean_absolute_difference_as_percent_of_the_mean_size": 39.9, "mean_absolute_difference_in_changes_between_members_as_percent_of_their_mean_size": 12.8}}}, {"quantity": "adsorption energy, in eV", "methods_and_checks": ["Plane-wave PAW in the DFT code. Sites and paths were searched on a learned potential that was corrected to each member's first method, and were converged in every semilocal one, while any hybrid's values are single points. An adsorption energy is from the clean slab and the free atom, and is negative where the atom binds. Against 26 measured adsorption energies of metal atoms, nearly all on metals, r²SCAN+rVV10's median error is 26% (0.53 eV; always guessing the measured median gives 15%), and it binds too strongly in 21. That misses our mark of 10%."], "members": [{"member": "no strain", "note": "Its own record lists a doubt.", "r²SCAN+rVV10": -1.187, "rev-vdW-DF2": -1.551, "PBEsol": -2.093}, {"member": "1.5% of biaxial tension", "note": "Its own record lists a doubt.", "r²SCAN+rVV10": -1.362, "rev-vdW-DF2": -1.712, "PBEsol": -2.274}, {"member": "3% of biaxial tension", "note": "Its own record lists a doubt.", "r²SCAN+rVV10": -1.539, "rev-vdW-DF2": -1.873, "PBEsol": -2.454}], "agreement": {"margin": 0.02, "all methods": {"on_each_member's_sign": {"agree": 3, "disagree": 0}, "on_each_pair's_order": {"agree": 3, "disagree": 0}}, "rev-vdW-DF2 against r²SCAN+rVV10": {"on_each_member's_sign": {"agree": 3, "disagree": 0}, "on_each_pair's_order": {"agree": 3, "disagree": 0}, "mean_difference": -0.349, "mean_absolute_difference_as_percent_of_the_mean_size": 25.6, "mean_absolute_difference_in_changes_between_members_as_percent_of_their_mean_size": 8.5}, "PBEsol against r²SCAN+rVV10": {"on_each_member's_sign": {"agree": 3, "disagree": 0}, "on_each_pair's_order": {"agree": 3, "disagree": 0}, "mean_difference": -0.911, "mean_absolute_difference_as_percent_of_the_mean_size": 66.9, "mean_absolute_difference_in_changes_between_members_as_percent_of_their_mean_size": 2.6}}}]}